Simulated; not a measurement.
{"formula": "LaRh2Pd3", "space_group": "Cmmm", "property": "relaxed structure and formation energy", "method": {"name": "r²SCAN", "program": "dft", "known_error": "On alloys and other crystals with few anions or none in our tests, it missed measured formation enthalpies by 0.05 eV per atom and volumes by 1.5% on average. Its competing phases and elements may have used any of our builds. Put on one zero, their energies agreed within 0.13 meV per atom in nine of ten, but about one magnetic run in fifty ended in another state."}, "notes": ["A learned potential took the relaxation's first steps, and DFT finished it. No distortion of lower symmetry was looked for, except any that an order of spins or orbitals brings, so the crystal may be unstable against one.", "The hull is built from a list of measured and predicted phases of these elements, in the same method. Most of those were relaxed by a learned potential and then loosely by DFT, which in a few left the potential's cell as it was.", "In our tests the cohesive energies of 22 transition metals missed by 0.4 eV per atom on average, and a compound carries its elements' errors in proportion.", "The states at the Fermi level are averaged over about 0.1 eV.", "A label such as Pd1 counts that element's sites, in the structure's order.", "The formation energy is relative to double hcp La, fcc Rh and fcc Pd (ferromagnetic in r²SCAN, unlike the real metal; the moments lower that metal by about 10 meV per Pd atom).", "Our list of phases has no other structure of this formula, so none was compared."], "structure": {"cell": {"a": 5.266, "b": 9.317, "c": 4.382}, "sites": [["La", "2a", 0, 0, 0], ["Rh", "4f", 0.25, 0.25, 0.5], ["Pd", "2c", 0.5, 0, 0.5], ["Pd", "4i", 0, 0.3299, 0]], "relaxed_in": "r²SCAN", "before_relaxation": {"source": "a guess, made by putting other elements into another crystal's structure, and relaxing or resizing it with learned potentials", "space_group": "Cmmm", "cell": {"a": 5.266, "b": 9.257, "c": 4.429}, "sites": [["La", "2a", 0, 0, 0], ["Rh", "4f", 0.25, 0.25, 0.5], ["Pd", "2c", 0.5, 0, 0.5], ["Pd", "4i", 0, 0.3298, 0]]}}, "values": {"formation_energy_eV_per_atom": -0.463, "energy_above_hull_meV_per_atom": 84, "cohesive_energy_eV_per_atom": 4.98, "band_gap_eV": 0.0, "states_at_fermi_level_per_eV_per_atom": 0.85, "unenhanced_sommerfeld_coefficient_mJ_per_K2_per_mol_of_atoms": 2.0, "density_g_per_cm3": 10.26, "volume_Å3_per_atom": 17.92, "magnetic_order": "none", "dimensions_of_bonding": 3, "is_polar": false, "nearest_neighbours_Å": {"Rh–Rh": 2.63, "Rh–Pd": 2.66, "La–Pd": 3.07}, "neighbours": {"La": "10 Pd (6 at 3.07 and 4 at 3.43 Å) and 8 Rh at 3.46 Å", "Rh": "2 Rh at 2.63 Å, 6 Pd (4 at 2.66 and 2 at 2.68 Å) and 4 La at 3.46 Å [icosahedron]", "Pd1": "4 Rh at 2.68 Å, 4 Pd at 2.70 Å and 4 La at 3.43 Å [icosahedron]", "Pd2": "4 Rh at 2.66 Å, 5 Pd (2 at 2.70, 2 at 3.02 and 1 at 3.17 Å) and 3 La at 3.07 Å"}, "lowest_mixture_of_other_formulas": [{"formula": "LaPd3", "space_group": "Pm-3m", "share_of_atoms": 0.667, "formation_energy_eV_per_atom": -0.82, "structure_is_from": "the Materials Project"}, {"formula": "Rh", "share_of_atoms": 0.333}], "energy_above_that_mixture_meV_per_atom": 84}, "notes_on_the_results": {"notes": ["The relaxed crystal is itself among the listed phases, one built by analogy with a form of LaNi₃Rh₂.", "No lower state came from starting with parallel or opposed spins. The first, coarse run had moments, which died in the relaxation."]}, "run_times": {"relaxation_and_ground_state": ["The learned potential PET-MAD, first guess at the structure, which DFT may not use (6 atoms): 11 s on 4 vCPUs (Intel Xeon).", "r²SCAN single point, 12 runs: from 12 s (6 atoms, 96 k-points, spin-polarised) to 91 s (12 atoms, 160 k-points, spin-polarised, light settings) on 4 vCPUs (Intel Xeon), summing to 7.2 min.", "r²SCAN single point (12 atoms, 168 k-points, spin-polarised, light settings): 46 s on 16 vCPUs (Intel Xeon).", "r²SCAN relaxation, 3 runs (6 atoms): from 6 s (864 k-points, 3 steps) to 24 s (336 k-points, spin-polarised, 5 steps) on 16 vCPUs, summing to 50 s.", "r²SCAN single point with band energies (6 atoms, 420 k-points, bands at 316 k-points): 9 s on 16 vCPUs (Intel Xeon).", "Together these used 57 vCPU-minutes."]}}